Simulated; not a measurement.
{"formula": "NiIrSe4", "space_group": "C2/m", "property": "Mössbauer parameters", "of": {"nucleus": "193Ir"}, "method": {"name": "r²SCAN+rVV10", "program": "dft", "known_error": "These runs use's own PAW data, which differ from the ground state's."}, "notes": ["Spin–orbit coupling is left out, which can move the gradients at and beside Ir. In our tests it moved some heavy elements' by next to nothing, and Bi's in Bi₂Se₃ by over half."], "values": {"sites": {"Ir": {"isomer_shift_mm_per_s": -0.42, "quadrupole_splitting_mm_per_s": 1.51, "Vzz_1e21_V_per_m2": 9.59, "asymmetry": 0.37, "Vzz_axis": "at 59° to its shortest bond (to Se)"}}}, "structure": {"cell": {"a": 11.828, "b": 3.63, "c": 6.268, "beta": 121.74}, "sites": [["Ni", "2a", 0, 0, 0], ["Ir", "2d", 0, 0.5, 0.5], ["Se", "4i", 0.1265, 0, 0.7981], ["Se", "4i", 0.3785, 0, 0.7217]], "relaxed_in": "r²SCAN+rVV10", "starting_structure": "a calculated one from the Alexandria database"}, "ground_state": {"method": "r²SCAN+rVV10", "program": "dft", "energy_above_hull_meV_per_atom": 39, "magnetic_order": "none"}, "notes_on_the_results": {"notes": ["The parameters are for atoms at rest. Velocities are for the γ ray of 73 keV. The splitting has the sign of eQVzz, for the ground level's tabulated quadrupole moment Q of +751 mb (Stone, IAEA, INDC(NDS)-0833, 2021).", "By Löwdin's projections in the DFT code, Ir's d orbitals hold 7.89 electrons, and dxy + dx²−y² − (dxz + dyz)/2 − dz² is 0.00, with z along the axis of Vzz. These counts move charge from anions to cations, so they compare only between sites with like neighbours, and to about 0.03 electron. A positive imbalance makes Vzz more positive, but uneven p orbitals, which aren't counted, often outweigh it.", "The isomer shift is against Ir metal, from the density at the nucleus by a straight line that is fitted to the measured shifts of 7 sites. So few sites make the known error itself unsure, and five of them are complex ions, which we calculated in salts of our own choice."]}, "run_times": {"this_property": ["r²SCAN+rVV10 single point with electric field gradients (6 atoms, 3,645 k-points): 46 s on 16 vCPUs (Intel Xeon).", "r²SCAN+rVV10 single point with electric field gradients on a coarser k-mesh as a check (6 atoms, 1,800 k-points): 49 s on 4 vCPUs (Intel Xeon).", "r²SCAN+rVV10 single point (6 atoms, 864 k-points): 11 s on 16 vCPUs (Intel Xeon).", "Together these used 18 vCPU-minutes."]}}